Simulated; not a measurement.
{"formula": "Fe2NbAl", "space_group": "Fm-3m", "property": "dielectric response", "method": {"name": "r²SCAN perturbation theory, at 0 K", "program": "dft", "known_error": "In our tests against measurements, in r²SCAN, electronic permittivities over 5, in transition metals' compounds, were typically 16% too high (12 crystals), and static ones over 40 were from 6 to 130% too high, the largest worst (8, mostly measured at room temperature)."}, "notes": ["In our tests on crystals that have gaps under 1.5 eV and no Pb or Bi, the electronic permittivity was up to 40% off.", "The indices and the reflectance, at normal incidence, hold well below the gap and above the vibrations, and the polarisability is by Clausius and Mossotti's relation.", "The listed frequencies are harmonic, at Γ and transverse, with each degenerate set given once. Stability away from Γ wasn't calculated.", "The remaining notes are on the crystal's structure and ground state.", "r²SCAN puts the magnetic metals Cr, Fe and Co too low in energy beside many of their compounds, so one that has been made can seem unstable, most of all where that element is among its competing phases.", "In an intermetallic compound, boride, carbide or silicide of a transition metal, the gap in r²SCAN can be too wide as well as too narrow."], "caution": "Some of these results are doubtful; see the notes after them.", "values": {"static_permittivity": 57.4, "electronic_permittivity": 31.6, "ionic_permittivity": 25.9, "refractive_index": 5.62, "principal_refractive_indices": [5.618, 5.618, 5.618], "birefringence": 0.0, "reflectance_below_the_gap": 0.487, "electronic_polarisability_Å3_per_formula_unit": 11.0, "static_permittivity_tensor": [[57.4, 0, 0], [0, 57.4, 0], [0, 0, 57.4]], "electronic_permittivity_tensor": [[31.6, 0, 0], [0, 31.6, 0], [0, 0, 31.6]], "born_charges_e": [{"site": "Fe", "mean": -5.1}, {"site": "Nb", "mean": 7.38}, {"site": "Al", "mean": 2.82}], "infrared_active_frequencies_cm-1": [245, 348], "permittivity_that_each_adds": [22.5, 3.37], "other_optical_frequencies_cm-1": [297], "highest_polar_longitudinal_frequency_cm-1": 383}, "structure": {"cell": {"a": 5.875}, "sites": [["Fe", "8c", 0.25, 0.25, 0.25], ["Nb", "4a", 0, 0, 0], ["Al", "4b", 0.5, 0.5, 0.5]], "relaxed_in": "r²SCAN", "starting_structure": "a calculated one from the Open Quantum Materials Database"}, "ground_state": {"method": "r²SCAN", "program": "dft", "energy_above_hull_meV_per_atom": 18, "magnetic_order": "none"}, "notes_on_the_results": {"notes": ["The k-mesh may be coarse for the vibrations. It wasn't refined further, since a small error in their forces would change the static permittivity by under 4%.", "The least direct gap is only 0.60 eV in r²SCAN, whose gaps are usually too narrow, so the electronic permittivity and the figures that grow with it may be too large. In our tests r²SCAN's ε∞ was 7% above measurement in GaAs, but 29% in Cu₂O, whose band edge has d states.", "Of the 25.9 that the ions add to the mean permittivity, 22.5 comes from the vibration at 245 cm⁻¹ (kinetic energy 56% Nb and 43% Fe) and 3.37 from that at 348 cm⁻¹ (88% Al). The polar vibrations' mean frequency, weighted by what each adds and taken over inverse squares, is 254 cm⁻¹.", "The lowest optical vibration's kinetic energy is 56% Nb and 43% Fe, and the highest one's 88% Al.", "The structure's symmetry forbids piezoelectricity."]}, "run_times": {"this_property": ["r²SCAN DFPT Γ-point phonons, permittivity and Born charges with their ground state (4 atoms, 9×9×9 k-mesh, 13×13×13 k-mesh for the density and further k-points of its own for the field's response): 35 s on 4 vCPUs (AMD EPYC)."]}}